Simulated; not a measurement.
{"formula": "CaAgFeF6", "space_group": "P4_2nm", "property": "phonon spectrum", "method": {"name": "harmonic phonons by finite displacements in r²SCAN+U", "program": "Our DFT code for the forces and phonopy 4.13 for the interpolation, with our own scripts for the force constants and sums", "known_error": "In our tests of r²SCAN, 11 of 136 crystals with a measured structure had an imaginary mode, and in 7 crystals whose lowest mode was at 20i to 73i cm⁻¹, VASP's lay within 9 cm⁻¹ of it."}, "notes": ["The force constants are from frozen waves at 6 distinct wavevectors, on a superlattice that is at least 10 Å across.", "The LO–TO splitting is from Born charges and ε∞ found by perturbation theory in our DFT code with PBEsol+U, on the crystal as relaxed in PBEsol+U, with a U of 3.5 eV on Fe, so the longitudinal modes and the highest frequency are less sure than the rest.", "The zone's boundary is listed only where a wave doubles the cell.", "The dispersion's lines are in the reciprocal axes of the conventional cell, and run from Γ up to the wave that doubles the primitive cell. A point with * is interpolated, which is least sure for the lowest branches, and can make a real mode imaginary. At ζ = 0 the longitudinal modes have their shift for that direction.", "A negative frequency is an imaginary one.", "The remaining notes are on the crystal's structure and ground state.", "In our tests on five chlorides and bromides, the gap in r²SCAN with a U was up to 1.5 eV too narrow. We have tested no fluoride, whose gap may be several eV too narrow.", "r²SCAN+U can choose the wrong magnetic order, or give one to a crystal that really has none."], "caution": "Some of these results are doubtful; see the notes after them.", "structure": {"cell": {"a": 5.105, "c": 10.158}, "sites": [["Ag", "2a", 0, 0, 0], ["Ca", "2a", 0, 0, 0.3273], ["Fe", "2a", 0, 0, 0.6643], ["F", "4c", 0.1744, 0.1744, 0.5167], ["F", "4c", 0.1922, 0.1922, 0.799], ["F", "4c", 0.2317, 0.2317, 0.1763]], "relaxed_in": "r²SCAN+U (U = 2.5 eV on Fe)", "starting_structure": "a calculated one from the Alexandria database"}, "values": {"has_imaginary_modes": null, "highest_frequency_cm-1": 550, "optical_frequencies_at_gamma_cm-1": [23, 34, 34, 50, 58, 58, 77, 99, 99, 115, 115, 126, 131, 143, 160, 160, 165, 175, 175, 197, 206, 206, 240, 244, 245, 248, 248, 262, 262, 265, 268, 275, 275, 296, 296, 301, 333, 344, 372, 372, 377, 378, 392, 433, 433, 445, 445, 455, 508, 525, 550], "frequencies_at_zone_boundary_cm-1": {"M": [-9, -9, 42, 42, 62, 62, 87, 87, 88, 88, 96, 96, 117, 117, 129, 129, 131, 131, 144, 144, 179, 179, 203, 203, 207, 207, 225, 225, 251, 251, 267, 267, 280, 280, 292, 292, 307, 307, 315, 315, 347, 347, 378, 378, 439, 439, 442, 442, 449, 449, 472, 472, 520, 520], "Z": [17, 17, 32, 32, 37, 37, 57, 57, 83, 83, 90, 90, 120, 120, 124, 124, 135, 135, 164, 164, 169, 169, 206, 206, 238, 238, 243, 243, 249, 249, 260, 260, 274, 274, 276, 276, 296, 296, 323, 323, 372, 372, 378, 378, 391, 391, 433, 433, 445, 445, 510, 510, 549, 549], "A": [19, 19, 45, 45, 71, 71, 83, 84, 90, 92, 97, 97, 106, 126, 126, 126, 132, 135, 135, 142, 172, 172, 191, 203, 204, 227, 229, 229, 253, 262, 264, 264, 273, 273, 300, 302, 302, 305, 313, 313, 343, 349, 378, 378, 439, 439, 441, 441, 448, 448, 473, 474, 520, 520], "X": [46, 46, 54, 54, 66, 66, 85, 85, 92, 92, 104, 104, 122, 122, 128, 128, 141, 141, 164, 164, 190, 190, 195, 195, 206, 206, 221, 221, 238, 238, 250, 250, 269, 269, 282, 282, 289, 289, 326, 326, 351, 351, 387, 387, 396, 396, 436, 436, 467, 467, 514, 514, 533, 533], "R": [52, 52, 56, 56, 71, 71, 74, 74, 91, 91, 100, 100, 125, 125, 137, 137, 141, 141, 163, 163, 183, 183, 203, 203, 208, 208, 212, 212, 239, 239, 244, 244, 269, 269, 277, 277, 305, 305, 322, 322, 357, 357, 385, 385, 394, 394, 436, 436, 460, 460, 522, 522, 530, 530]}, "dispersion_cm-1": {"(ζ, 0, 0)": {"ζ = 0": [0, 0, 0, 23, 34, 34, 50, 58, 59, 77, 99, 106, 115, 121, 126, 131, 143, 160, 160, 165, 175, 185, 197, 206, 209, 240, 244, 245, 248, 252, 262, 263, 265, 268, 275, 291, 296, 298, 301, 333, 344, 372, 373, 377, 378, 392, 433, 440, 445, 455, 508, 525, 539, 550], "ζ = 1/4*": [25, 34, 42, 53, 56, 58, 69, 71, 78, 84, 96, 104, 119, 121, 128, 128, 138, 147, 161, 172, 179, 183, 198, 203, 209, 222, 228, 239, 245, 246, 258, 259, 263, 266, 278, 284, 288, 294, 322, 324, 349, 364, 375, 382, 384, 393, 434, 437, 457, 480, 500, 523, 536, 538], "ζ = 1/2": [46, 46, 54, 54, 66, 66, 85, 85, 92, 92, 104, 104, 122, 122, 128, 128, 141, 141, 164, 164, 190, 190, 195, 195, 206, 206, 221, 221, 238, 238, 250, 250, 269, 269, 282, 282, 289, 289, 326, 326, 351, 351, 387, 387, 396, 396, 436, 436, 467, 467, 514, 514, 533, 533]}, "(ζ, ζ, 0)": {"ζ = 0": [0, 0, 0, 23, 34, 34, 50, 58, 59, 77, 99, 106, 115, 121, 126, 131, 143, 160, 160, 165, 175, 185, 197, 206, 209, 240, 244, 245, 248, 252, 262, 263, 265, 268, 275, 291, 296, 298, 301, 333, 344, 372, 373, 377, 378, 392, 433, 440, 445, 455, 508, 525, 539, 550], "ζ = 1/4*": [15, 34, 35, 56, 64, 64, 66, 78, 89, 97, 103, 111, 113, 118, 128, 130, 132, 136, 154, 171, 176, 191, 198, 204, 205, 218, 220, 231, 231, 248, 261, 263, 265, 275, 284, 284, 288, 308, 308, 331, 351, 360, 375, 387, 393, 398, 437, 447, 458, 477, 490, 514, 528, 531], "ζ = 1/2": [-9, -9, 42, 42, 62, 62, 87, 87, 88, 88, 96, 96, 117, 117, 129, 129, 131, 131, 144, 144, 179, 179, 203, 203, 207, 207, 225, 225, 251, 251, 267, 267, 280, 280, 292, 292, 307, 307, 315, 315, 347, 347, 378, 378, 439, 439, 442, 442, 449, 449, 472, 472, 520, 520]}, "(0, 0, ζ)": {"ζ = 0": [0, 0, 0, 23, 34, 34, 50, 58, 58, 77, 99, 99, 115, 115, 126, 135, 143, 160, 160, 165, 175, 175, 197, 206, 206, 240, 245, 248, 248, 253, 262, 262, 265, 275, 275, 291, 296, 296, 304, 333, 372, 372, 377, 378, 388, 392, 433, 433, 445, 445, 507, 508, 544, 550], "ζ = 1/4*": [12, 12, 28, 33, 33, 46, 46, 58, 58, 84, 93, 93, 120, 120, 129, 130, 141, 141, 161, 161, 173, 173, 206, 206, 217, 241, 245, 249, 249, 249, 261, 261, 267, 276, 276, 284, 296, 296, 313, 330, 372, 372, 377, 378, 389, 392, 433, 433, 445, 445, 509, 509, 546, 550], "ζ = 1/2": [17, 17, 32, 32, 37, 37, 57, 57, 83, 83, 90, 90, 120, 120, 124, 124, 135, 135, 164, 164, 169, 169, 206, 206, 238, 238, 243, 243, 249, 249, 260, 260, 274, 274, 276, 276, 296, 296, 323, 323, 372, 372, 378, 378, 391, 391, 433, 433, 445, 445, 510, 510, 549, 549]}}, "density_of_states": {"bin_width_cm-1": 40, "percent_of_modes": [3, 11, 11, 10, 7, 11, 11, 8, 5, 7, 4, 5, 3, 4], "percent_imaginary": "<0.1"}, "mean_frequency_cm-1": null, "zero_point_energy_meV_per_atom": null, "vibrational_entropy_J_per_K_mol_atoms": null, "isochoric_heat_capacity_J_per_K_mol_atoms": null}, "ground_state": {"method": "r²SCAN+U", "program": "our DFT code", "energy_above_hull_meV_per_atom": 40, "magnetic_order": "antiferromagnetic"}, "notes_on_the_results": {"notes": ["It isn't settled whether any mode is imaginary. The lowest calculated mode is 9i cm⁻¹ at M. That mode's stiffness is within the calculation's noise of zero. It has 59% of its kinetic energy on Ag and 31% on F, and moves the atoms mostly perpendicular to c. Ag moves furthest.", "The optical frequencies at Γ are without the shift of the longitudinal modes, which takes none above the highest.", "The sums over the modes don't count as values, since they need every mode to be real, which is in doubt. With every imaginary mode taken as a real one of the same size, the sums over the zone give a mean frequency of 241 cm⁻¹, a zero-point energy of 44.9 meV per atom, and at 298 K an entropy of 28.5 and a heat capacity of 21.7 J/(K·mol of atoms). The lowest gap in the spectrum runs from 333 to 343 cm⁻¹.", "The forces are those of its calculated antiferromagnetic order at 0 K."]}, "run_times": {"this_property": ["Our DFT code, r²SCAN+U single point, 74 runs (spin-polarised): from 29 s (36 atoms, 64 k-points) to 3.6 min (72 atoms, 32 k-points) on 16 vCPUs, summing to 1.8 h.", "Our DFT code, PBEsol+U single point (36 atoms, 32 k-points, spin-polarised): 26 s on 4 vCPUs (AMD EPYC).", "Our DFT code, PBEsol+U single point (36 atoms, 75 k-points, spin-polarised): 22 s on 16 vCPUs (AMD EPYC).", "Our DFT code, PBEsol+U relaxation (36 atoms, 32 k-points, spin-polarised, 5 steps): 16 s on 16 vCPUs (Intel Xeon).", "Our DFT code, PBEsol+U single point with band energies, 2 runs (36 atoms, 75 k-points, spin-polarised): 44 s (bands at 24 k-points) and 47 s (bands at 30 k-points) on 16 vCPUs (AMD EPYC).", "Our DFT code, PBEsol+U DFPT permittivity and Born charges with their ground state (36 atoms, 75 k-points, further k-points of its own for the field's response, spin-polarised): 86 s on 16 vCPUs (AMD EPYC).", "phonopy, phonon spectrum and thermal properties from given force constants (18 atoms): 3 s on 4 vCPUs (AMD EPYC).", "phonopy, phonon density of states from given force constants (18 atoms): 2 s on 4 vCPUs (AMD EPYC).", "phonopy, phonon dispersion from given force constants (18 atoms): 2 s on 4 vCPUs (AMD EPYC).", "Together these used 29 vCPU-hours."]}}